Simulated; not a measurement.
{"formula": "Cs2Ba2PuO6", "space_group": "C2/m", "property": "magnetic ground state among collinear orders", "method": {"name": "r²SCAN+U (U = 1 eV on Pu)", "program": "dft", "known_error": "Our tests don't give its error for the magnetic order of a compound of Np or Pu, and it can choose the wrong order, or give one to a crystal that really has none."}, "notes": ["The moments are spins alone, and a site's is that within a sphere whose radius is about 0.4 of its atom's shortest bond.", "A label such as O1 counts that element's sites, in the structure's order.", "The values with spin–orbit coupling rest on a further run, with no atom moved and the spins started along c. All the others leave it out. A small change in an actinide's spin doesn't show that the coupling matters little.", "The moments on plutonium are the spins alone, without the orbital moment, which opposes the spin and is usually as large or larger. The real moments on plutonium, and their order, may be quite different, or they may vanish."], "caution": "Some of these results are doubtful; see the notes after them.", "structure": {"cell": {"a": 6.685, "b": 11.174, "c": 7.171, "beta": 106.19}, "sites": [["Cs", "4g", 0, 0.168, 0], ["Ba", "4h", 0, 0.3379, 0.5], ["Pu", "2c", 0, 0, 0.5], ["O", "4i", 0.2037, 0, 0.3257], ["O", "8j", 0.1804, 0.1378, 0.6598]], "relaxed_in": "r²SCAN+U (U = 1 eV on Pu)", "starting_structure": "a calculated one from the Alexandria database"}, "values": {"magnetic_order": "ferromagnetic", "kind_of_order_is_decided_in_this_method": false, "net_moment_μB_per_formula_unit": 2.0, "magnetisation_T": 0.091, "site_moments_μB": {"Pu": 2.19, "O1": -0.08, "O2": -0.1}, "with_spin_orbit": {"sizes_of_spin_moments_μB": {"Pu": 1.99}, "net_spin_moment_μB_per_formula_unit": 1.88}, "without_it_on_the_same_k_points": {"sizes_of_spin_moments_μB": {"Pu": 2.19}, "net_spin_moment_μB_per_formula_unit": 2.0}, "list_of_orders": [{"order": "parallel spins", "energy_meV_per_magnetic_atom": 0}, {"order": "spins opposed in none of the Pu–Pu pairs at 6.51 Å and all at 7.17 Å", "energy_meV_per_magnetic_atom": 0.2}, {"order": "spins opposed in all of the Pu–Pu pairs at 6.51 Å and none at 7.17 Å", "energy_meV_per_magnetic_atom": 0.5}, {"order": "spins opposed in all of the Pu–Pu pairs at 6.51 Å and all at 7.17 Å", "energy_meV_per_magnetic_atom": 0.6}]}, "ground_state": {"method": "r²SCAN+U", "program": "dft", "energy_above_hull_meV_per_atom": 42}, "notes_on_the_results": {"notes": ["By their coarse meshes of k-points, the list's energies can be several meV off.", "The lowest orders that were compared lie within 1 meV per magnetic atom of each other, so in this method the crystal would order only below about 10 K, if at all, unless other pairs of spins couple more strongly.", "The magnetic order is undecided, since the lowest states are too close to rank with confidence. One of them has opposed spins and no net moment, and the values are for another.", "This is the lowest state found from nine collinear starts. The list's distances and energies, per Pu, are from rougher runs with fewer k-points, on the structure relaxed from parallel spins. With the full k-points, and relaxed only where that promised a gain, the best other state lies 0.2 meV per Pu higher. In the rougher runs, an opposed order at +0.7 meV per Pu has a gap in r²SCAN+U that is 0.07 eV wider than parallel spins'. The list leaves out further states, from +0.6 up.", "The electrons with a U may settle in several states, and this is the lowest that a search found in this cell. The orbitals with a U have less symmetry than the starting structure, and the atoms were free to follow. A run that starts from free atoms' orbitals, with high parallel spins, ends instead in another insulating state. That lies 3 meV per atom above the lowest state that a search of the orbitals finds, with both on a starting guess that a learned potential had relaxed and DFT hadn't."]}}